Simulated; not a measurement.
{"formula": "Zr3Fe2Si3", "space_group": "Cmcm", "property": "Bader charges", "method": {"name": "r²SCAN, with Bader's analysis of the density", "program": "our DFT code", "known_error": "In our tests on over 100 crystals, our DFT code's and VASP's mean charges of an element differed by 0.01 e in the median, and by about 0.3 e at most, in perchlorates, where our DFT code's match a calculation with all the electrons."}, "notes": ["Sites are numbered by element in the order of the structure's list, and are given only where an element's atoms differ by 0.05 e or more.", "A Bader charge is not an oxidation state: in a salt it's usually smaller, and in an alloy it also counts how the atoms share the space.", "Our own script averages the atoms' charges, and gives any maximum of the density on a bond between two like atoms of a non-metal or metalloid to those atoms.", "Electrons between the atoms, as in an electride, count as an atom's unless the density has a maximum there.", "The remaining notes are on the crystal's structure and ground state.", "r²SCAN puts the magnetic metals Cr, Fe and Co too low in energy beside many of their compounds, so one that has been made can seem unstable, most of all where that element is among its competing phases.", "r²SCAN can give a metal moments that are too large, or that the real one lacks, and can choose the wrong order."], "caution": "The crystal's structure or ground state is in some doubt; see the notes after the results.", "structure": {"cell": {"a": 3.831, "b": 10.148, "c": 13.158}, "sites": [["Zr", "4c", 0, 0.1327, 0.25], ["Zr", "8f", 0, 0.4227, 0.1157], ["Fe", "8f", 0, 0.2766, 0.5836], ["Si", "4c", 0, 0.8335, 0.25], ["Si", "8f", 0, 0.1099, 0.042]], "relaxed_in": "r²SCAN", "starting_structure": "a calculated one from the Materials Project"}, "values": {"mean_charges_e": {"Zr": 1.43, "Fe": -0.42, "Si": -1.15}, "charges_of_unlike_sites_e": {"Si1": -1.58, "Si2": -0.93}, "mean_basin_volumes_Å3": {"Zr": 14.8, "Fe": 13.9, "Si": 18.6}}, "ground_state": {"method": "r²SCAN", "program": "our DFT code", "energy_above_hull_meV_per_atom": 27, "magnetic_order": "antiferromagnetic", "kind_of_order_is_decided_in_this_method": false}, "notes_on_the_results": {"notes": ["The remaining notes are on the crystal's structure and ground state.", "The magnetic order is undecided, since the lowest states are too close to rank with confidence.", "In its magnetic order, a distortion shifts atoms by up to 0.02 Å, which is averaged out in the structure that is given."]}, "run_times": {"this_property": ["Our DFT code, r²SCAN single point with Bader charges (32 atoms, 192 k-points, spin-polarised): 2.6 min on 16 vCPUs (AMD EPYC)."]}}